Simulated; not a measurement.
{"formula": "La3Rh9GeB2", "space_group": "P-3m1", "property": "relaxed structure and formation energy", "method": {"name": "r²SCAN", "program": "dft", "known_error": "On alloys and other crystals with few anions or none in our tests, it missed measured formation enthalpies by 0.05 eV per atom and volumes by 1.5% on average. Its competing phases and elements may have used any of our builds. Put on one zero, their energies agreed within 0.13 meV per atom in nine of ten, but about one magnetic run in fifty ended in another state."}, "notes": ["A learned potential took the relaxation's first steps, and DFT finished it. No distortion of lower symmetry was looked for, except any that an order of spins or orbitals brings, so the crystal may be unstable against one.", "The hull is built from a list of measured and predicted phases of these elements, in the same method. Most of those were relaxed by a learned potential and then loosely by DFT, which in a few left the potential's cell as it was.", "In our tests the cohesive energies of 22 transition metals missed by 0.4 eV per atom on average, and a compound carries its elements' errors in proportion.", "The states at the Fermi level are averaged over about 0.1 eV.", "A label such as La1 counts that element's sites, in the structure's order.", "Our list of phases has no other structure of this formula, so none was compared."], "structure": {"cell": {"a": 6.152, "c": 7.614}, "sites": [["La", "1a", 0, 0, 0], ["La", "2d", "1/3", "2/3", 0.3356], ["Rh", "3e", 0.5, 0, 0], ["Rh", "6i", 0.1783, 0.8217, 0.6872], ["Ge", "1b", 0, 0, 0.5], ["B", "2d", "1/3", "2/3", 0.8548]], "relaxed_in": "r²SCAN", "before_relaxation": {"source": "a calculated one from the Alexandria database", "space_group": "P-3m1", "cell": {"a": 6.178, "c": 7.718}, "sites": [["La", "1a", 0, 0, 0], ["La", "2d", "1/3", "2/3", 0.3358], ["Rh", "3e", 0.5, 0, 0], ["Rh", "6i", 0.1778, 0.8222, 0.6887], ["Ge", "1b", 0, 0, 0.5], ["B", "2d", "1/3", "2/3", 0.8546]]}}, "values": {"formation_energy_eV_per_atom": -0.69, "energy_above_hull_meV_per_atom": 54, "cohesive_energy_eV_per_atom": 5.82, "band_gap_eV": 0.0, "states_at_fermi_level_per_eV_per_atom": 0.73, "unenhanced_sommerfeld_coefficient_mJ_per_K2_per_mol_of_atoms": 1.73, "density_g_per_cm3": 9.56, "volume_Å3_per_atom": 16.64, "magnetic_order": "none", "dimensions_of_bonding": 3, "is_polar": false, "nearest_neighbours_Å": {"Rh–B": 2.09, "Rh–Ge": 2.38, "La–Rh": 3.05}, "neighbours": {"La1": "12 Rh (6 at 3.05 and 6 at 3.08 Å) [cuboctahedron]", "La2": "12 Rh (6 at 3.08, 3 at 3.11 and 3 at 3.15 Å) [cuboctahedron]", "Rh1": "2 B at 2.09 Å (180° apart), 8 Rh (4 at 2.94 and 4 at 3.08 Å) and 4 La (2 at 3.08 and 2 at 3.11 Å)", "Rh2": "1 B at 2.09 Å, 1 Ge at 2.38 Å (B–Rh–Ge 179°), 4 Rh (2 at 2.86 and 2 at 2.94 Å) and 4 La (1 at 3.05, 2 at 3.08 and 1 at 3.15 Å)", "Ge": "6 Rh at 2.38 Å [octahedron]", "B": "6 Rh at 2.09 Å [BRh₆ octahedron, angles 87 to 95°]"}, "shortest_distances_of_other_pairs_Å": {"La–Ge": 3.77}, "lowest_mixture_of_other_formulas": [{"formula": "LaRh3B", "space_group": "Pm-3m", "share_of_atoms": 0.667, "formation_energy_eV_per_atom": -0.733, "structure_is_from": "the Materials Project"}, {"formula": "LaRh3Ge2", "space_group": "Imma", "share_of_atoms": 0.2, "formation_energy_eV_per_atom": -0.911, "structure_is_by_analogy": true}, {"formula": "LaRh3", "space_group": "P6_3/mmc", "share_of_atoms": 0.133, "formation_energy_eV_per_atom": -0.553, "structure_is_from": "the Materials Project"}], "energy_above_that_mixture_meV_per_atom": 54}, "notes_on_the_results": {"notes": ["The formation energy is relative to double hcp La, fcc Rh, diamond Ge and α-rhombohedral B.", "No lower state came from starting with parallel spins. The first, coarse run had moments, which died in the relaxation."]}, "run_times": {"relaxation_and_ground_state": ["The learned potential PET-MAD, first guess at the structure, which DFT may not use (15 atoms): 10 s on 4 vCPUs (AMD EPYC).", "r²SCAN single point, 4 runs (15 atoms): from 22 s (144 k-points, light settings) to 58 s (144 k-points, spin-polarised, light settings) on 4 vCPUs (Intel Xeon), summing to 2.3 min.", "r²SCAN single point (15 atoms, 448 k-points): 17 s on 16 vCPUs (Intel Xeon).", "r²SCAN relaxation, 2 runs (15 atoms, 144 k-points, spin-polarised, 5 steps): 38 s each on 16 vCPUs (Intel Xeon).", "r²SCAN single point with band energies (15 atoms, 240 k-points, bands at 117 k-points): 26 s on 16 vCPUs (Intel Xeon).", "Together these used 42 vCPU-minutes."]}}